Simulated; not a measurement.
{"formula": "AgPtPS2", "space_group": "Cmc2_1", "property": "elastic stiffness", "method": {"name": "r²SCAN, from the stresses under strains of about 1% with the atoms relaxed, at 0 K", "program": "dft", "known_error": "In our tests of r²SCAN on semiconductors and insulators without moments, the bulk modulus was typically 6% from the measured one (167 crystals), and the shear modulus 4%, mostly too high (57). The strained cells have tetrahedra with Blöchl's correction."}, "notes": ["The constants are the independent ones, in Voigt's notation, with x along a and y in the plane of a and b.", "The first three moduli are a polycrystal's, as Hill's means of Reuss's and Voigt's bounds, and they give the sound speeds and the Debye temperature. The hydrostatic bulk modulus is a single crystal's, in the limit of zero pressure. The minimum conductivity is Cahill's estimate of what vibrations alone would carry in the same solid fully disordered, at high temperature, and isn't the crystal's.", "An elastically stable crystal can still have unstable vibrations.", "The values leave out spin–orbit coupling.", "The remaining notes are on the crystal's structure and ground state.", "r²SCAN puts Cu's and Ag's filled d levels too high, so such a compound's gap is typically 0.6 to 1.1 eV too narrow, and can close."], "caution": "Some of these results are doubtful; see the notes after them.", "values": {"bulk_modulus_GPa": 110, "shear_modulus_GPa": 34.2, "young_modulus_GPa": 93.0, "poisson_ratio": 0.36, "elastically_stable": true, "elastic_constants_GPa": {"C11": 163, "C12": 91.4, "C13": 55.4, "C22": 164, "C23": 70.8, "C33": 227, "C44": 13.7, "C55": 42.5, "C66": 28.9}, "density_g_per_cm3": 7.19, "hydrostatic_bulk_modulus_GPa": 109, "bulk_modulus_bounds_GPa": [109, 110], "shear_modulus_bounds_GPa": [29.0, 39.5], "universal_anisotropy_index": 1.8, "bulk_over_shear_modulus": 3.2, "young_moduli_along_x_y_z_GPa": [111, 106, 194], "linear_compressibilities_along_x_y_z_per_TPa": [3.57, 2.98, 2.61], "longitudinal_sound_speed_km_per_s": 4.65, "transverse_sound_speed_km_per_s": 2.18, "mean_sound_speed_km_per_s": 2.46, "debye_temperature_K": 277, "minimum_lattice_thermal_conductivity_W_per_m_K": 0.72}, "structure": {"cell": {"a": 3.687, "b": 17.321, "c": 5.755}, "sites": [["Ag", "4a", 0, 0.0349, 0], ["Pt", "4a", 0, 0.311, 0.0117], ["P", "4a", 0, 0.2682, 0.4057], ["S", "4a", 0, 0.1011, 0.6066], ["S", "4a", 0, 0.3645, 0.6268]], "relaxed_in": "r²SCAN", "starting_structure": "a calculated one, made by putting other elements into a structure from the Materials Project or the Crystallography Open Database and relaxing it with the learned potential PET-OMat"}, "ground_state": {"method": "r²SCAN", "program": "dft", "energy_above_hull_meV_per_atom": 10, "magnetic_order": "none"}, "notes_on_the_results": {"notes": ["The crystal is so anisotropic that its polycrystal's shear modulus, and what follows from that, is only a rough guide."]}, "run_times": {"this_property": ["r²SCAN relaxation in a fixed cell for the elastic constants, 7 runs (10 atoms, 3,888 k-points): from 58 s (3 steps) to 2.1 min (7 steps) on 16 vCPUs (AMD EPYC), summing to 11 min.", "r²SCAN single point for the elastic constants (10 atoms, 3,888 k-points): 41 s on 16 vCPUs (AMD EPYC).", "Together these used 3.1 vCPU-hours."]}}